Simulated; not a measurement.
{"formula": "As2SeS2", "space_group": "P2_1/c", "property": "point defect", "of": {"defect": "F on Se's site"}, "method": {"name": "r²SCAN+rVV10 supercell at one k-point, searched from several starting structures in PBEsol, corrected for its size, and set against HSE06's band edges", "program": "VASP 6.6.1, with our DFT code for the band edges and the permittivity, and pydefect 0.10.1 for the correction"}, "notes": ["Charges from +1 to −1 were calculated, in a supercell of 60 atoms whose images lie 9.5 Å apart. There, at one mean-value k-point, away from Γ, VASP relaxed eleven defect structures with PBEsol, and then, with r²SCAN+rVV10, the best at each charge that the defect held. A relaxation stops, often at its first step in the second functional, once it is predicted to gain under 4 meV more in the first or 8 meV in the second, and that gain is counted. One that runs out of steps may have up to 50 meV left. The size correction (after Kumagai and Oba) uses a static permittivity of 7.8 to 15.4 by axis.", "F₂ is taken as no richer than at 1000 K and 1 bar, and all else is at 0 K.", "Only the nearest neighbours are listed, so longer bonds may be left out.", "The remaining notes are on the crystal's structure and ground state.", "The gap in r²SCAN+rVV10 is typically 20 to 30% too narrow, by our tests."], "caution": "Some of these results are doubtful; see the notes after them.", "values": {"host_band_gap_eV": 1.79, "stable_charges": [1, 0, -1], "transition_levels": [{"charges": "+1/0", "above_valence_band_eV": 1.02, "below_conduction_band_eV": 0.77}, {"charges": "0/-1", "above_valence_band_eV": 1.28, "below_conduction_band_eV": 0.51}], "formation_energy_with_fermi_level_at_valence_band_top_eV": {"+1": 0.2, "0": 1.22, "-1": 2.5}, "formation_energy_with_fermi_level_in_mid_gap_eV": 1.1, "growth_for_these_energies": {"favours_the_defect": "most", "chemical_potentials_from_elements_at_0_K_eV": {"F": -3.02, "Se": -0.16}, "in_equilibrium_with": ["the phases into which the crystal would decompose, in its place", "solid As₂S₃ from the Materials Project", "solid As₂Se₂S from our own calculations", "solid AsF₃ from the Materials Project", "solid As₄S₄ from the Materials Project"]}, "unpaired_electrons": {"+1": 0, "0": 1, "-1": 0}, "capture_of_a_carrier": {"charge_before": 0, "captures": "hole", "zero_phonon_line_eV": 1.02, "relaxation_energy_eV": 0.7, "mean_phonon_energy_meV": 14, "huang_rhys_factor": 49.6, "classical_barrier_to_nonradiative_capture_eV": 0.04, "emission_peak_if_radiative_eV": null, "emission_width_at_300_K_eV": null}}, "structure": {"cell": {"a": 4.483, "b": 9.459, "c": 11.922, "beta": 107.48}, "sites": [["As", "4e", 0.053, 0.1288, 0.2786], ["As", "4e", 0.288, 0.673, 0.9832], ["Se", "4e", 0.1803, 0.0825, 0.6633], ["S", "4e", 0.0603, 0.7044, 0.5987], ["S", "4e", 0.3688, 0.6313, 0.3831]], "relaxed_in": "r²SCAN+rVV10", "starting_structure": "a calculated one from the Materials Project"}, "ground_state": {"method": "r²SCAN+rVV10", "program": "our DFT code", "energy_above_hull_meV_per_atom": 20, "magnetic_order": "none"}, "notes_on_the_results": {"notes": ["Aligned by the mean electrostatic potential, HSE06's valence-band top lies 0.31 eV below r²SCAN+rVV10's, and its conduction-band bottom 0.25 eV above r²SCAN+rVV10's, whose gap is 1.23 eV with the supercell's settings. Unless it is said below, a deep level stays put while those edges move, so its depth changes by that edge's shift.", "At a charge of +1, it has 1 As at 1.81 Å, where Se had 2 As at 2.45 Å (of which 1 As is now 3.08 Å away), and lies 0.9 Å off the site. At a charge of 0, with one unpaired electron and 57% of the atoms' spin on one As, it has 1 As at 1.83 Å, where Se had 2 As at 2.45 Å (of which 1 As is now 2.94 Å away), and lies 0.7 Å off the site. At a charge of −1, it has 1 As at 1.82 Å, where Se had 2 As at 2.45 Å (of which 1 As is now 3.11 Å away), and lies 0.8 Å off the site.", "These energies put the crystal 12 meV per atom above its competing phases of other formulas, which is within the functional's error, so it is taken as level with them, which narrows the chemical potentials' range or fixes them.", "At a charge of 0 the defect can capture a hole from the valence-band top, which frees 1.02 eV. The atoms then move, by 10.8 amu^½ Å in mass-weighted distance, and give 0.70 eV to phonons, so the emission peaks at 0.32 eV. Of that relaxation, 0.07 eV is the correction for the cell's size, mostly for the ions' polarisation beyond it. The motion and its forces are only those within the cell. By the forces that set off that motion, the phonons' mean energy is 14 meV, and so the Huang–Rhys factor is 50. That makes the band 0.23 eV wide at half its height in the cold, and 0.45 eV at 300 K. The two states' parabolas cross 0.04 eV up, which is the classical barrier to capture without light. Any error in HSE06's gap passes into these energies. Stiff modes rule the phonons' mean energy, so the Huang–Rhys factor is a lower bound. By these energies so much of what the capture frees goes to phonons that it would hardly give light, so its peak and width are only for information. In our tests in GaN, this method's emission peaks were 0.15 to 0.9 eV too low.", "The remaining notes are on the crystal's structure and ground state.", "The crystal's relaxation moved far from the starting structure.", "The crystal lies 20 meV per atom above another structure of this formula, one from our own calculations in space group P2_1/c too but with its atoms arranged differently."], "on_the_method": {"known_error": "Twenty donors' levels were 0.15 eV from measured ones on average, but the seven deeper than 0.1 eV were 0.4 off and the worst 1.4; formation energies were 0.5 eV off for Schottky and Frenkel pairs, nearly all in halides, and a like calculation of neutral oxygen vacancies was 0.8 eV off."}}, "run_times": {"this_property": ["Our DFT code, r²SCAN single point (20 atoms, 20 k-points): 13 s on 4 vCPUs (AMD EPYC).", "Our DFT code, r²SCAN single point (20 atoms, 84 k-points): 14 s on 16 vCPUs (AMD EPYC).", "Our DFT code, r²SCAN single point with band energies, 2 runs (20 atoms, 20 k-points): 9 s (bands at 19 k-points) and 15 s (bands at 63 k-points) on 16 vCPUs (AMD EPYC).", "Our DFT code, HSE06 single point with band energies (20 atoms, 45 k-points, bands at 2 k-points): 3.9 min on 32 vCPUs (AMD EPYC).", "Our DFT code, r²SCAN single point with band energies (20 atoms, 48 k-points, bands at 4 k-points): 9 s on 16 vCPUs (AMD EPYC).", "Our DFT code, r²SCAN DFPT Γ-point phonons, permittivity and Born charges with their ground state (20 atoms, 48 k-points, further k-points of its own for the field's response): 2.5 min on 16 vCPUs (AMD EPYC).", "pydefect, finite-size charge corrections, 17 runs: 2 to 5 s each on 4 vCPUs (AMD EPYC), summing to 50 s.", "Its runs, timed or not, include those on the perfect crystal, and any on an element, but not those behind its hull of competing phases."]}}